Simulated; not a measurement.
{"formula": "Mg4Ag5", "space_group": "Immm", "property": "Bader charges", "method": {"name": "r²SCAN, with Bader's analysis of the density", "program": "our DFT code", "known_error": "In our tests on over 100 crystals, our DFT code's and VASP's mean charges of an element differed by 0.01 e in the median, and by about 0.3 e at most, in perchlorates, where our DFT code's match a calculation with all the electrons."}, "notes": ["Sites are numbered by element in the order of the structure's list, and are given only where an element's atoms differ by 0.05 e or more.", "A Bader charge is not an oxidation state: in a salt it's usually smaller, and in an alloy it also counts how the atoms share the space.", "Our own script averages the atoms' charges, and gives any maximum of the density on a bond between two like atoms of a non-metal or metalloid to those atoms.", "Electrons between the atoms, as in an electride, count as an atom's unless the density has a maximum there."], "values": {"mean_charges_e": {"Mg": 1.5, "Ag": -1.2}, "charges_of_unlike_sites_e": {"Ag1": -1.71, "Ag2": -0.97, "Ag3": -1.18}, "mean_basin_volumes_Å3": {"Mg": 6.8, "Ag": 27.2}}, "structure": {"cell": {"a": 3.401, "b": 9.604, "c": 9.991}, "sites": [["Mg", "8l", 0, 0.3351, 0.3418], ["Ag", "2a", 0, 0, 0], ["Ag", "4g", 0, 0.3392, 0], ["Ag", "4i", 0, 0, 0.3258]], "relaxed_in": "r²SCAN", "starting_structure": "a calculated one from the Alexandria database"}, "ground_state": {"method": "r²SCAN", "program": "our DFT code", "energy_above_hull_meV_per_atom": 56, "magnetic_order": "none"}, "run_times": {"this_property": ["Our DFT code, r²SCAN single point with Bader charges (9 atoms, 576 k-points): 29 s on 4 vCPUs (Intel Xeon)."]}}